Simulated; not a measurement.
{"formula": "Hf3AlN", "space_group": "Cmcm", "property": "dilute substitutional solute", "of": {"solute": "Si"}, "method": {"name": "r²SCAN supercell, relaxed in a fixed cell and corrected for its strain", "program": "our DFT code", "known_error": "In pure non-magnetic metals, plain r²SCAN missed 22 measured heats of solution by 0.13 eV on average and up to 0.5, 32 changes of volume by 0.6 Å³ and up to 3.8, with transition metals' the worst, and 18 bindings with a vacancy by 0.07 eV and up to 0.2, and all three heats at saturation were 0.3 to 0.7 eV too high; no compound was checked."}, "notes": ["One atom of Si took the place of one of Al or N or Hf in a supercell of 60 atoms that repeats every 9.9 Å, and the atoms were relaxed in the fixed cell. Each of four unlike sites was calculated.", "An element's sites are numbered in the order in which the structure lists them.", "The values leave out spin–orbit coupling."], "values": {"replaces": "Al", "heat_of_solution_from_its_element_eV": -1.85, "chemical_potential_of_the_replaced_atom_for_that_heat_from_its_element_eV": -1.05, "heat_of_solution_at_saturation_eV": 0.17, "change_of_volume_Å3_per_solute_atom": -4.1}, "structure": {"cell": {"a": 3.308, "b": 11.345, "c": 8.856}, "sites": [["Hf", "4c", 0, 0.0434, 0.25], ["Hf", "8f", 0, 0.3714, 0.0421], ["Al", "4c", 0, 0.7468, 0.25], ["N", "4a", 0, 0, 0]], "relaxed_in": "r²SCAN", "starting_structure": "a calculated one from the Materials Project"}, "ground_state": {"method": "r²SCAN", "program": "our DFT code", "energy_above_hull_meV_per_atom": 0, "magnetic_order": "none"}, "repeats": [{"of": "a solute", "report": ["Si as a solute, by VASP in r²SCAN, with the atoms where our DFT code left them, and our DFT code's values in brackets: its heat of solution is −1.86 eV (−1.85), its heat at saturation is 0.17 eV (0.17) and it changes the volume by −4.1 Å³ (−4.1).", "Only the sites that gave those values were repeated. The repeat keeps the first calculation's atoms and supercell, so it doesn't show whether a lower form was missed, or test the supercell's size. It takes the first calculation's corrections for finer k-points and for the cell's swelling, its bulk modulus, and its chemical potentials as counted from the elements."], "run_times": {"this_calculation": ["Our DFT code, r²SCAN single point (10 atoms, 96 k-points): 7 s on 4 vCPUs (AMD EPYC 9R45)."]}}], "notes_on_the_results": {"notes": ["Its heat of solution on Al is −1.85 eV, counted from Si (space group Fd-3m), so dissolving it gives off heat. That is for the growth of the host that favours the solute most, with a chemical potential, counted from the element at 0 K, of −1.05 eV for Al, in equilibrium with solid Hf₃N from Alexandria. The heat would be 0.35 eV on N, 2.34 eV on Hf2 and 2.63 eV on Hf1, in the growth that favours each. So those differences needn't be site preferences. The Si prefers the site of Al to that of N by 2.19 eV where the host is grown poorest in Al, the site of Al to that of N by 2.17 eV where it is poorest in N, and the site of Al to that of N by 2.49 eV where it is poorest in Hf. At saturation the heat on Al is 0.17 eV, with chemical potentials, counted from the elements at 0 K, of −1.74 eV for Si and −0.77 eV for Al, in equilibrium with solid Hf₃SiN from Alexandria. That heat depends on how stable solid Hf₃SiN really is, for which only a predicted structure was used. The higher the heat at saturation, the less dissolves.", "With the Si on Al, relaxing moves the nearest atoms: 9 Hf by 0.04 Å inwards on average; 2 Al by 0.09 Å outwards. The Si ends 0.02 Å off the site, and as nearest neighbours has 9 Hf at 2.77 to 3.41 Å and 2 Al at 3.39 Å. By the cell's stress and the host's bulk modulus, each atom of Si would shrink the crystal by 4.1 Å³, or 24% of a mean atom's volume. This state has no moments, and no run started with one on the solute.", "On N the Si would change the volume by +17.8 Å³, and has 6 Hf at 2.46 Å. On Hf2 it would change the volume by −0.6 Å³, ends 0.62 Å off the site, and has 3 Al at 2.54 to 2.73 Å, 2 Hf at 2.77 Å and 2 N at 2.82 Å. On Hf1 it would change the volume by −4.2 Å³, and has 2 N at 1.91 to 2.75 Å.", "No site between the atoms was calculated. Each cell was relaxed again after the Si had been pushed 0.3 Å off its place, so that no symmetry could hold it. That lowered the cell's energy by 0.13 eV for the lone Si on Hf1, and the results above are for that form. A lower form may still have been missed. Zero-point motion and the entropy of vibrations are left out."]}, "run_times": {"this_property": ["Our DFT code, r²SCAN single point (10 atoms, 864 k-points): 23 s on 4 vCPUs (AMD EPYC 9R45).", "Our DFT code, r²SCAN single point, 7 runs: from 13 s (10 atoms, 864 k-points) to 6.6 min (60 atoms, 144 k-points) on 16 vCPUs (AMD EPYC), summing to 22 min.", "Our DFT code, r²SCAN relaxation in a fixed cell, 13 runs (60 atoms, 16 k-points): from 38 s (5 steps) to 3.0 min (6 steps) on 16 vCPUs (AMD EPYC), summing to 17 min.", "Its runs, timed or not, include those on the perfect crystal, but not any shared ones behind its elements' energies and its competing phases."]}}